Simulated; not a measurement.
{"material": "amorphous SiO₂/largely crystalline HfO₂ with an oxide layer of 75% Ga and 25% W", "family": "dipole layers between amorphous silica and largely crystalline hafnia", "design": {"dopant": "W", "codopant": "Ga", "share": 75}, "added_cations_1e14_per_cm2": {"Ga": 5.44, "W": 1.81}, "method": "Learned potentials made this structure. NEP89 quenched the two films, and PET-MAD relaxed them, and then, with every mass set to 25 u, melted the middle of the stack at 5000 K, held it at 3200 K for 4.5 ps, cooled it to 1400 K in 9 ps and then to 100 K, and relaxed it. r²SCAN at 500 eV (PAW, Γ point, dipole correction) then relaxed it for up to 12 steps, towards 0.12 eV/Å. Atoms tagged 0 stayed where the potentials put them, and those tagged 2 moved as one body. The undoped stacks' and crystalline oxides' values were calculated beforehand in the DFT code, with the same PAW files. A threshold shift is the vacuum step of a blank, which is the same stack with a layer of HfO₂, less this stack's.", "check_against_measurements": "This method missed its check: for six elements, differences between mean shifts were 0.32 V off, where 0.25 was allowed and predicting no change gives 0.44. That supports a large change's direction, and not its size. The other quantities are unchecked. No measured shift was compared for Ga. No measured shift was compared for W.", "limits": "There is no silicon channel, gate metal or fixed charge, and the layer was put at the interface by hand. The potentials have no explicit long-range electrostatics. PET-MAD's energies favour large dipoles more than r²SCAN's do, so it probably exaggerates differences between layers. The slab's free faces can set its gap. The melt's height is fixed by an assumed volume for each oxide, which the added thickness mostly repeats.", "note": "This is one small glass. Its step scatters from glass to glass by 0.6 to 1.2 V, depending on the layer, so only the mean of many is a prediction. A state's shares are as the DFT code divides it among the atoms, and another division would give other shares.", "zero_of_the_shifts": "The blank only adds HfO₂ to HfO₂, which should shift nothing, yet its vacuum step lies 0.26 ± 0.05 V from that of the stack with no layer, for an unknown cause. So the zero of these shifts is unsure by about that much, and those from the blank were mostly more negative than the measured ones.", "threshold_shift_of_all_cells_V": {"mean": 0.185, "standard_error": 0.071, "cells": 127, "mean_from_the_stack_with_no_layer": 0.453}, "r2SCAN": {"vacuum_step_hafnia_less_silica_eV": -1.499, "slab_gap_eV": 3.063, "highest_filled_state_shares": {"O": 0.94, "Si": 0.0, "Hf": 0.05, "W": 0.0, "Ga": 0.0}, "lowest_empty_state_shares": {"O": 0.38, "Si": 0.0, "Hf": 0.09, "W": 0.51, "Ga": 0.02}, "threshold_shift_V": 0.134, "largest_force_left_eV_per_angstrom": 0.111, "dopants": {"Ga": {"effective_coordination_number": 4.05, "oxygen_bond_angstrom": 1.866, "share_of_its_oxygens_on_Si": 0.3, "share_of_its_oxygens_on_Hf": 0.55}, "W": {"effective_coordination_number": 4.49, "oxygen_bond_angstrom": 1.833, "share_of_its_oxygens_on_Si": 0.0, "share_of_its_oxygens_on_Hf": 0.7}}, "Si_O_Si_bridges": 43, "oxygens_on_one_Si": 10, "O_O_bonds": 0}, "structure_from_the_learned_potentials": {"cell_angstrom": [10.5, 10.5, 29.0], "elements": "O O O O O Si Si O Si Si Si Si O O O O O O Si O O O Si O Si Si O Si Si O O O O O O Si O O O O Si O O O O Si Si Si O O O Si Si Si O O O O O O O Si O O O Si O O Si Si O O Hf O O O Hf Hf O O O O Hf O O Hf O O Hf O Hf O O O Hf O O O O O Hf Hf O O O O O O O Hf O O O O O O O Hf Hf Hf Hf O O O O O Hf O O Hf Hf O O Hf Hf O O Hf Hf O Hf Hf O O O W Ga Ga O O O W Ga O O O O Ga Ga O O O O Ga O O O", "tags": "00011101110100101100001110110011101000110001010010101100001001111000111112211211212111211122221112222112222221121112112221112222221211211211122111111111111111111111111", "positions_angstrom": [[0.65, 7.372, 8.506], [7.923, 1.244, 8.735], [8.606, 9.774, 5.722], [2.011, 3.299, 12.579], [4.07, 7.729, 12.077], [7.564, 6.987, 9.878], [7.054, 9.508, 6.165], [5.922, 6.168, 12.87], [7.961, 2.859, 9.13], [5.214, 6.726, 11.548], [3.577, 5.791, 7.097], [3.439, 0.307, 14.533], [9.646, 9.429, 8.03], [1.666, 3.479, 5.17], [8.892, 7.884, 10.017], [0.365, 2.667, 7.268], [10.184, 5.63, 11.681], [2.828, 9.506, 10.618], [6.63, 6.561, 6.9], [2.725, 1.775, 6.792], [2.504, 6.864, 6.498], [7.392, 6.573, 8.345], [2.688, 2.515, 11.348], [1.707, 1.25, 11.154], [5.849, 0.053, 16.518], [6.426, 0.661, 8.472], [5.566, 0.573, 9.831], [8.952, 4.658, 11.238], [10.016, 9.482, 6.462], [9.395, 3.806, 5.397], [9.131, 3.428, 10.16], [7.817, 5.604, 10.64], [3.18, 9.942, 13.187], [0.58, 0.2, 6.279], [6.654, 1.374, 12.098], [1.262, 1.297, 7.281], [8.175, 3.65, 7.71], [7.003, 2.709, 5.471], [6.52, 2.994, 9.975], [4.561, 5.505, 10.661], [0.353, 3.848, 6.122], [1.536, 0.612, 8.71], [5.041, 6.431, 7.189], [4.274, 2.162, 11.513], [3.737, 4.37, 6.351], [2.86, 8.776, 12.079], [5.783, 1.675, 5.78], [3.136, 2.977, 5.786], [6.23, 7.573, 10.577], [4.432, 2.27, 5.053], [3.386, 1.967, 14.393], [7.929, 3.869, 6.124], [3.104, 5.097, 10.062], [1.6, 10.472, 10.174], [6.676, 9.743, 7.738], [6.801, 7.912, 5.995], [5.627, 1.62, 7.415], [6.175, 0.134, 5.339], [2.262, 10.41, 15.549], [0.434, 5.36, 6.738], [0.163, 8.031, 6.045], [10.154, 8.494, 9.225], [0.316, 9.499, 10.303], [8.153, 4.29, 16.589], [1.432, 7.965, 12.312], [0.928, 6.899, 6.951], [2.892, 5.455, 8.528], [7.207, 5.324, 6.013], [5.73, 1.822, 10.87], [1.106, 6.36, 12.115], [2.723, 3.526, 10.091], [2.053, 5.942, 10.907], [6.665, 3.022, 17.717], [1.549, 0.008, 21.934], [10.293, 8.114, 23.944], [6.288, 9.275, 19.737], [4.702, 8.004, 19.839], [3.296, 1.425, 22.417], [8.682, 5.832, 14.396], [10.363, 1.061, 20.254], [6.798, 0.055, 23.889], [0.197, 6.494, 20.225], [10.294, 6.674, 22.42], [3.467, 6.461, 20.302], [8.323, 2.601, 18.541], [8.365, 9.93, 19.919], [5.045, 7.788, 22.13], [3.285, 1.357, 20.21], [1.415, 10.116, 19.874], [9.533, 9.806, 15.668], [5.046, 9.261, 23.519], [8.556, 5.26, 21.935], [3.295, 0.056, 23.89], [8.542, 7.786, 22.133], [1.808, 4.065, 14.334], [0.212, 4.388, 15.491], [5.788, 6.194, 15.951], [6.792, 8.114, 23.947], [5.045, 2.539, 22.127], [6.797, 5.304, 23.889], [5.046, 4.011, 23.518], [3.188, 2.574, 18.492], [8.291, 7.12, 16.469], [10.298, 5.305, 23.894], [3.296, 5.306, 23.892], [3.296, 8.116, 23.945], [8.556, 0.008, 21.935], [1.548, 5.258, 21.935], [10.298, 0.054, 23.892], [6.781, 6.862, 17.861], [10.388, 3.731, 20.09], [8.546, 2.537, 22.132], [3.361, 9.401, 19.89], [10.336, 6.116, 17.544], [1.477, 3.526, 18.12], [1.545, 7.786, 22.134], [0.949, 8.867, 18.077], [1.33, 4.901, 19.789], [3.294, 6.676, 22.419], [6.793, 6.675, 22.42], [1.546, 9.261, 23.52], [4.818, 7.408, 17.918], [6.256, 6.58, 20.081], [6.354, 4.942, 18.28], [5.05, 0.012, 21.934], [10.297, 2.864, 23.942], [8.546, 9.26, 23.519], [6.794, 2.865, 23.943], [1.548, 2.537, 22.13], [1.548, 4.01, 23.519], [0.754, 10.358, 16.728], [3.298, 2.864, 23.944], [4.679, 2.825, 16.839], [4.892, 4.886, 19.85], [6.795, 1.427, 22.419], [10.214, 9.054, 20.259], [8.364, 8.023, 18.738], [8.549, 4.01, 23.519], [5.161, 0.554, 19.847], [6.992, 1.092, 20.344], [10.259, 2.323, 18.693], [10.297, 1.423, 22.418], [5.047, 5.261, 21.933], [3.126, 3.884, 20.084], [5.302, 2.836, 19.269], [9.344, 5.469, 16.085], [7.118, 5.174, 13.686], [8.472, 8.994, 16.941], [8.993, 10.461, 18.114], [8.188, 4.032, 12.544], [10.332, 1.708, 16.612], [4.056, 6.074, 16.461], [4.712, 3.07, 15.045], [6.319, 3.521, 14.279], [2.955, 7.256, 15.909], [1.659, 0.947, 18.277], [7.004, 1.276, 16.341], [7.546, 2.395, 13.229], [8.829, 1.124, 15.716], [1.489, 5.77, 13.562], [4.918, 0.025, 15.186], [4.992, 0.436, 17.847], [3.615, 5.131, 17.968], [10.242, 7.611, 18.89], [3.578, 4.644, 15.172], [6.646, 9.158, 16.714], [8.938, 1.791, 14.093]]}, "structure_after_r2SCAN": {"cell_angstrom": [10.5, 10.5, 29.0], "elements": "O O O O O Si Si O Si Si Si Si O O O O O O Si O O O Si O Si Si O Si Si O O O O O O Si O O O O Si O O O O Si Si Si O O O Si Si Si O O O O O O O Si O O O Si O O Si Si O O Hf O O O Hf Hf O O O O Hf O O Hf O O Hf O Hf O O O Hf O O O O O Hf Hf O O O O O O O Hf O O O O O O O Hf Hf Hf Hf O O O O O Hf O O Hf Hf O O Hf Hf O O Hf Hf O Hf Hf O O O W Ga Ga O O O W Ga O O O O Ga Ga O O O O Ga O O O", "tags": "00011101110100101100001110110011101000110001010010101100001001111000111112211211212111211122221112222112222221121112112221112222221211211211122111111111111111111111111", "positions_angstrom": [[0.65, 7.372, 8.506], [7.923, 1.244, 8.735], [8.606, 9.774, 5.722], [2.201, 3.152, 12.634], [4.077, 7.493, 12.046], [7.622, 6.894, 9.898], [7.054, 9.508, 6.165], [5.941, 5.876, 12.882], [7.997, 2.844, 9.13], [5.263, 6.513, 11.569], [3.577, 5.791, 7.097], [3.573, -0.129, 14.625], [9.646, 9.429, 8.03], [1.666, 3.479, 5.17], [8.913, 7.846, 10.022], [0.365, 2.667, 7.268], [10.237, 5.425, 11.826], [2.845, 9.355, 10.599], [6.63, 6.561, 6.9], [2.725, 1.775, 6.792], [2.504, 6.864, 6.498], [7.392, 6.573, 8.345], [2.833, 2.411, 11.351], [1.865, 1.138, 11.171], [5.985, -0.521, 16.612], [6.426, 0.661, 8.472], [5.58, 0.559, 9.83], [8.997, 4.504, 11.291], [10.016, 9.482, 6.462], [9.395, 3.806, 5.397], [9.203, 3.33, 10.154], [7.952, 5.506, 10.624], [3.262, 9.641, 13.215], [0.58, 0.2, 6.279], [6.808, 1.234, 12.052], [1.262, 1.297, 7.281], [8.175, 3.65, 7.71], [7.003, 2.709, 5.471], [6.579, 2.973, 10.004], [4.614, 5.346, 10.612], [0.353, 3.848, 6.122], [1.536, 0.612, 8.71], [5.041, 6.431, 7.189], [4.414, 2.131, 11.573], [3.737, 4.37, 6.351], [2.895, 8.575, 12.04], [5.783, 1.675, 5.78], [3.136, 2.977, 5.786], [6.298, 7.408, 10.667], [4.432, 2.27, 5.053], [3.585, 1.503, 14.464], [7.929, 3.869, 6.124], [3.14, 4.98, 10.034], [1.664, 10.4, 10.156], [6.676, 9.743, 7.738], [6.801, 7.912, 5.995], [5.627, 1.62, 7.415], [6.175, 0.134, 5.339], [2.398, 9.932, 15.639], [0.434, 5.36, 6.738], [0.163, 8.031, 6.045], [10.157, 8.489, 9.226], [0.339, 9.484, 10.301], [8.329, 3.682, 16.699], [1.442, 7.806, 12.276], [0.928, 6.899, 6.951], [2.892, 5.455, 8.528], [7.207, 5.324, 6.013], [5.842, 1.769, 10.898], [1.161, 6.191, 12.159], [2.805, 3.396, 10.066], [2.074, 5.737, 10.942], [6.884, 2.383, 17.829], [1.787, -0.834, 22.113], [10.532, 7.271, 24.123], [6.5, 8.53, 19.843], [4.933, 7.272, 20.128], [3.535, 0.582, 22.597], [8.682, 5.362, 14.536], [10.54, 0.27, 20.418], [7.036, -0.788, 24.068], [0.463, 5.712, 20.328], [10.533, 5.831, 22.6], [3.71, 5.673, 20.502], [8.508, 1.948, 18.711], [8.627, 9.166, 20.084], [5.283, 6.945, 22.31], [3.52, 0.564, 20.368], [1.631, 9.36, 20.008], [9.666, 9.245, 15.748], [5.284, 8.418, 23.698], [8.795, 4.417, 22.114], [3.534, -0.787, 24.069], [8.781, 6.943, 22.312], [1.99, 3.952, 14.346], [0.331, 3.921, 15.423], [5.964, 5.619, 16.138], [7.03, 7.271, 24.126], [5.284, 1.697, 22.306], [7.035, 4.462, 24.069], [5.284, 3.168, 23.697], [3.41, 1.794, 18.617], [8.435, 6.561, 16.634], [10.537, 4.462, 24.073], [3.534, 4.463, 24.071], [3.535, 7.273, 24.124], [8.795, -0.835, 22.114], [1.786, 4.415, 22.114], [10.536, -0.789, 24.071], [7.003, 6.202, 18.104], [10.65, 2.948, 20.292], [8.784, 1.694, 22.311], [3.554, 8.617, 20.039], [10.463, 5.479, 17.605], [1.706, 2.782, 18.289], [1.783, 6.944, 22.313], [1.103, 8.19, 18.178], [1.6, 4.115, 19.965], [3.532, 5.833, 22.598], [7.032, 5.832, 22.6], [1.784, 8.418, 23.699], [5.052, 6.754, 18.177], [6.498, 5.826, 20.293], [6.519, 4.274, 18.427], [5.289, -0.83, 22.113], [10.536, 2.021, 24.121], [8.784, 8.417, 23.699], [7.032, 2.022, 24.122], [1.787, 1.694, 22.309], [1.786, 3.167, 23.698], [0.914, 9.715, 16.843], [3.536, 2.022, 24.123], [4.856, 2.242, 16.965], [5.121, 4.117, 20.016], [7.033, 0.584, 22.598], [10.467, 8.264, 20.434], [8.584, 7.301, 18.957], [8.787, 3.167, 23.698], [5.407, -0.184, 19.975], [7.232, 0.308, 20.523], [10.433, 1.593, 18.876], [10.535, 0.581, 22.597], [5.285, 4.418, 22.112], [3.387, 3.083, 20.222], [5.553, 2.092, 19.4], [9.452, 4.911, 16.147], [7.076, 4.868, 13.795], [8.614, 8.413, 17.034], [9.223, 9.746, 18.281], [8.193, 3.814, 12.547], [10.464, 1.064, 16.767], [4.244, 5.548, 16.734], [4.829, 2.621, 15.185], [6.398, 3.166, 14.364], [3.114, 6.719, 16.204], [1.829, 0.226, 18.428], [7.167, 0.681, 16.442], [7.679, 2.136, 13.297], [9.006, 0.571, 15.743], [1.627, 5.666, 13.625], [5.028, -0.528, 15.299], [5.129, -0.177, 17.971], [3.754, 4.533, 18.167], [10.464, 6.872, 19.023], [3.739, 4.207, 15.336], [6.795, 8.599, 16.836], [8.994, 1.407, 14.194]]}, "run_times": ["melt and quench of 2 cells with the learned potential PET-MAD, 64 runs (167 atoms): 2,090 to 6,713 s each on 4 vCPUs (AMD EPYC, Intel Xeon).", "r²SCAN relaxation, 127 runs (167 atoms): 114 to 1,337 s each on 16 vCPUs (AMD EPYC, Intel Xeon).", "HSE06 single point, 4 runs (167 atoms): 432 to 1,443 s each on 16 vCPUs (AMD EPYC, Intel Xeon)."]}